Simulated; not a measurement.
{"formula": "K3Mo2Br9", "space_group": "P6_3/m", "property": "surface energy and band edges", "of": {"face": "(1 0 -1 1)", "termination": "Br, with K at 1.13 Å beneath it as cut"}, "method": {"name": "r²SCAN+U+rVV10 (U = 2.7 eV on Mo) on a slab, with HSE06 for the band edges that are marked so", "program": "dft", "known_error": "Magnets with a gap are untested, and on ten faces of other crystals ionisation energies were on average 0.8 eV too low in r²SCAN and 0.4 eV off in HSE06, and up to 1.7 and 1.1 too low. No slab in those tests had a U."}, "notes": ["The slab was started in the crystal's magnetic order, and no other was tried at the face.", "The band edges are the crystal's own, and leave out the face's states in the gap.", "The moments are sizes, for each element's outermost atoms, however deep those lie. Each is within a sphere whose radius is about 0.4 of its atom's shortest bond, so a change in that bond at the face changes the value by that alone.", "The cut isn't flat, but goes round some atoms.", "With a U, the d or f electrons at a face may have several states, and no other was sought.", "The slab is bare and stoichiometric. A learned potential (PET-OMat) chose its cut and starting positions, from which r²SCAN+U+rVV10 relaxed it, with its middle held. A reconstruction may have been missed.", "The remaining notes are on the crystal's structure and ground state.", "r²SCAN+U+rVV10 can choose the wrong magnetic order, or give one to a crystal that really has none."], "caution": "Some of these results are doubtful; see the notes after them.", "values": {"surface_energy_J_per_m2": 0.2, "ionisation_energy_eV": 6.33, "electron_affinity_eV": 3.24, "ionisation_energy_hse06_eV": 6.22, "electron_affinity_hse06_eV": 2.93, "gap_at_face_eV": 2.65, "filled_surface_states_above_valence_top_eV": 0.28, "empty_surface_states_below_conduction_bottom_eV": 0.16, "tensile_surface_stress_averaged_over_directions_N_per_m": -0.1, "outer_atoms_move_out_from_slab_middle_A": {"Br": -0.1}, "moment_within_spheres_of_topmost_atoms_μB": {"Mo": 2.22}, "their_moment_within_spheres_in_the_crystal_μB": {"Mo": 2.23}}, "structure": {"cell": {"a": 7.373, "c": 18.609}, "sites": [["K", "2a", 0, 0, 0.25], ["K", "4f", "1/3", "2/3", 0.0567], ["Mo", "4f", "1/3", "2/3", 0.6623], ["Br", "6h", -0.0044, 0.4497, 0.25], ["Br", "12i", 0.1146, 0.3366, 0.5868]], "relaxed_in": "r²SCAN+U+rVV10 (U = 2.7 eV on Mo)", "starting_structure": "a measured one from the Crystallography Open Database", "slab": {"atoms": 168, "thickness_A": 18.1, "surface_cell": {"a": 14.74, "b": 20.02, "gamma": 79.4}}}, "ground_state": {"method": "r²SCAN+U+rVV10", "program": "dft", "energy_above_hull_meV_per_atom": 0, "magnetic_order": "antiferromagnetic"}, "notes_on_the_results": {"notes": ["Those differ slightly, which adds to the error of any difference between the runs, and can by itself fail a check.", "The cut breaks 13.8 K–Br (3.33 to 4.12 Å) bonds per nm², besides 4.1 K–Br (4.21 Å) contacts, for the two new faces together.", "The remaining notes are on the crystal's structure and ground state.", "A U works against bonds between atoms of Mo or W, and favours moments in their place. In this crystal, atoms of Mo or W have moments, and their polyhedra share edges or faces. Not all such neighbours really bond. But if these do, their moments, their couplings and the gap may be false, and a form with shorter bonds may be more stable.", "The gap in r²SCAN+U+rVV10 may be too narrow, but a U on Mo or W can also open a gap in a crystal that is really a metal."]}, "run_times": {"this_property": ["The learned potential PET-OMat, first guess at the structure, which DFT may not use (56 atoms): 9 s on 4 vCPUs (AMD EPYC).", "The learned potential PET-OMat, screening and relaxations of candidate slabs, 5 runs: from 12 s (at most 96 atoms) to 11 min (at most 200 atoms, 7 faces) on 16 vCPUs, summing to 19 min.", "r²SCAN+U+rVV10 relaxation in a fixed cell, 5 runs (spin-polarised, cell with vacuum): from 76 s (56 atoms, 6 k-points, 6 steps) to 5.0 min (112 atoms, 3 k-points, 4 steps) on 16 vCPUs (Intel Xeon), summing to 15 min.", "r²SCAN+U+rVV10 relaxation in a fixed cell (168 atoms, 2 k-points, spin-polarised, cell with vacuum, 6 steps): 6.5 min on 32 vCPUs (Intel Xeon).", "r²SCAN+U+rVV10 single point, 12 runs (spin-polarised): from 32 s (56 atoms, 2 k-points, cell with vacuum) to 6.0 min (168 atoms, 2 k-points, cell with vacuum) on 16 vCPUs, summing to 25 min.", "r²SCAN+U+rVV10 single point with band energies, 5 runs (spin-polarised): from 24 s (56 atoms, 4 k-points, bands at 1 k-point) to 13 min (168 atoms, 2 k-points, bands at 10 k-points, cell with vacuum) on 16 vCPUs, summing to 31 min.", "HSE06 single point with band energies (56 atoms, 4 k-points, bands at 1 k-point, spin-polarised): 2.1 min on 32 vCPUs (AMD EPYC).", "PBEsol+U single point (56 atoms, 2 k-points, spin-polarised): 31 s on 4 vCPUs (AMD EPYC).", "HSE06 single point (56 atoms, 4 k-points, spin-polarised): 21 min on 32 vCPUs (AMD EPYC).", "HSE06 single point, 3 runs (spin-polarised, cell with vacuum): from 3.3 min (56 atoms, 2 k-points) to 10 min (112 atoms, 1 k-point) on 16 vCPUs (Intel Xeon), summing to 18 min.", "Together these used 44 vCPU-hours.", "These runs were for 3 cuts of its faces together."]}}